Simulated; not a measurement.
{"formula": "Ni4AgIn", "space_group": "F-43m", "property": "magnetic ground state among collinear orders", "method": {"name": "r²SCAN", "program": "dft", "known_error": "On metals of V to Ni other than oxides and halides in our tests, it told rightly whether a magnet has a net moment or is an antiferromagnet in 82 of 96, made strong magnets' net moments 14% too large on average, and gave moments to 13 of 22 that have no magnetic order. Its competing phases and elements may have used any of our builds. Put on one zero, their energies agreed within 0.13 meV per atom in nine of ten, but about one magnetic run in fifty ended in another state."}, "notes": ["The moments are spins alone, and a site's is that within a sphere whose radius is about 0.4 of its atom's shortest bond.", "Moments that are too large can reverse the polarisation's sign, as they do in iron.", "In our tests r²SCAN made most magnetic metals' net moments too large, a few by over half. A weak moment can be several times too large, and even a large one may not be real."], "caution": "Some of these results are doubtful; see the notes after them.", "structure": {"cell": {"a": 6.801}, "sites": [["Ni", "16e", 0.6251, 0.6251, 0.6251], ["Ag", "4a", 0, 0, 0], ["In", "4c", 0.25, 0.25, 0.25]], "relaxed_in": "r²SCAN", "starting_structure": "a calculated one from the Alexandria database"}, "values": {"magnetic_order": "ferromagnetic", "kind_of_order_is_decided_in_this_method": false, "net_moment_μB_per_formula_unit": 1.64, "magnetisation_T": 0.24, "site_moments_μB": {"Ni": 0.44}, "spin_polarisation_at_fermi_level_percent": -46, "list_of_orders": [{"order": "parallel spins", "energy_meV_per_magnetic_atom": 0}, {"order": "no moments", "energy_meV_per_magnetic_atom": 10.1}]}, "ground_state": {"method": "r²SCAN", "program": "dft", "energy_above_hull_meV_per_atom": 128}, "notes_on_the_results": {"notes": ["By their coarse meshes of k-points, the list's energies can be several meV off.", "The polarisation is averaged over about 0.1 eV, and is negative since it favours the minority spin.", "The magnetic order is undecided, since the lowest states are too close to rank with confidence. One of them has no moments, and the values are for another. DFT often gives a metal weak moments that the real one lacks, so this one's may not be real.", "This is the lowest state found from nine collinear starts. The list's distances and energies, per Ni, are from rougher runs with fewer k-points, on the structure relaxed from parallel spins. With the two compared states relaxed and with the full k-points, the best other state lies 3.2 meV per Ni higher."]}}